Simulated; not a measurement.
{"film": "amorphous In–Ga oxide (In:Ga = 2:1)", "defect": "one added H", "method": "Plane-wave PAW DFT in VASP 6.6.1, with the potentials In_d, Ga_d_GW, Zn, O and H, at 450 eV, in a periodic amorphous cell of about 72 metal atoms, made self-consistent at the one k-point (¼, ¼, ¼). Each run begins with a rough one in PBEsol, which in a charged cell gives a BRMIX warning, as it starts from neutral atoms. Every run is a single point at a structure that r²SCAN relaxed in our DFT code, in a cell that a learned potential had quenched. A defect's structure is a minimum from a search about one site. It needn't be the lowest there, nor its charge the stable one. The cell has one defect for about 100 O, and a uniform background cancels any charge. Its O are matched to the perfect film's by the least movement, which also names any vacant site, and a distance from the defect is from the nearest of that site and its H. r²SCAN and LAK are meta-GGAs, and HSE06 is a screened hybrid. A quadrupole coupling, as NMR sees it, is C_Q = eQV_zz/h, where V_zz is the largest principal value in size of the electric field gradient at the nucleus, with the atoms at rest and no spin. η is that tensor's asymmetry, from 0 to 1, and near 1 the sign of C_Q means little. Q is 2.85783 for ²H, −25.58 for ¹⁷O, 772 for ¹¹⁵In, 107 for ⁷¹Ga and 122 for ⁶⁷Zn, in mb (Pyykkö, Mol. Phys. 116, 1328, 2018), the last good to 8%. The cores are frozen, so their polarisation is left out. The atoms described are any H, any hydroxyl's O, the nearest metal to any H on metal and, where electrons are trapped, the nearby metal or pair of metals whose spheres gain most s electrons in r²SCAN. Beside an H, those must also match the metals that hold the electrons in our DFT code. If that leaves no O or no metal, the most changed one is added, which is that within 4 Å whose 1s level the defect moves most, up or down. In, Ga and Zn count as bonded to O within 2.65, 2.35 and 2.5 Å, and to H within 2.45, 2.2 and 2.25, and H to O within 1.3.", "film's_making": "The film is modelled by 8 cubic, periodic and stoichiometric cells of 180 atoms, with no surface and no hydrogen of their own. A learned potential cooled each from a melt, at 10 K/ps from 1,900 to 700 K, at no pressure. r²SCAN relaxed the cells to zero pressure, though a cube keeps a shear stress of about 1 GPa, and aged them: it put a vacancy (neutral, and +2) or a proton at each O, or a hydride beside each metal atom, relaxed, undid that and relaxed again, and kept any form that was over 0.04 eV lower with no O–O or metal–metal bond. A wider search can still find lower ones. A sputtered or ALD film isn't made so, and its structure may differ.", "known_errors": "Against PySCF's r²SCAN with all electrons in 11 small molecules, the gradients at In, Ga and Zn were on average 10 to 12% too small with the usual potentials, and 2 to 4% with semicore ones, which free the next s and p shells. With either they were about 4% too small at O, and 3% too large at H. In four cells of amorphous InGaZnO₄, semicore potentials raised In's by 10%, Ga's by 9% and Zn's by 4%. No value here is corrected for that. In five defects' cells with the usual potentials, a cutoff of 600 eV or four k-points moved an element's in r²SCAN by under 1% on average. No larger cell was tried, and no second code has repeated a film.", "lab_check": "Against seven measured couplings of Zn, Ga and O in crystalline oxides and hydroxides, r²SCAN's median miss was 20%, which misses our bar of 15%, LAK's 20% and HSE06's 18%. r²SCAN's were 20 to 26% too small at three Ga, 43% at the one Zn, and up to 17% too large at three O. With semicore potentials, which we tried afterwards, its median miss was 18%. We found none at In or H, or in a film.", "series": "Quadrupole couplings: added H atoms in amorphous In–Ga oxide (In:Ga = 2:1)", "cell": {"name": "cell 7, site 161", "atoms_with_no_defect": "In48 Ga24 O108", "side_Å": 13.21, "film's_density_g/cm³": 6.44}, "charge": "−1", "hydrogen_is": "H on metal", "atoms_within_4_Å_of_the_defect_or_described_below,_by_their_numbers_in_this_cell,_xyz_in_Å": "H 180: 0.00 0.00 0.00; In 26: -1.23 1.21 -0.22; O 90: 1.94 1.18 1.11; O 146: 2.15 -1.01 -0.94; In 14: 2.25 -0.90 1.16; O 161: -1.23 -2.48 0.01; O 92: -2.07 0.41 1.78; O 167: -2.49 -0.03 -1.46; In 38: -1.33 -1.61 2.05; O 172: 0.75 -2.05 1.96; O 160: -0.23 2.67 -1.44; In 35: 0.69 -3.25 -0.10; O 117: -0.32 3.10 1.22; In 9: -2.03 -1.97 -1.84; Ga 55: 2.37 0.04 -2.43; Ga 64: 1.05 2.30 2.27; Ga 52: 3.00 2.11 -0.11; O 148: -3.12 2.20 -0.05; O 120: 3.04 1.66 -1.85; Ga 71: 0.48 3.96 -0.34", "about_this_form": ["This form came from a search for H on metal, which usually isn't the lowest at this charge: in r²SCAN a hydroxyl beside a metal–metal bond is often lower.", "The film doesn't go back once this defect is undone, so its changes include a lasting rearrangement."], "nuclei": [{"nucleus": "²H of atom 180", "is": "an H on metal", "neighbours_(and_how_many_O_each_metal_has)": "In at 1.74 Å (5 O); nearest O at 2.53 and 2.55 Å", "C_Q_MHz": {"r²SCAN": 0.061, "LAK": 0.064, "HSE06": 0.061}, "η": {"r²SCAN": 0.03, "LAK": 0.02, "HSE06": 0.03}}, {"nucleus": "¹⁷O of atom 160", "is": "the most changed O within 4 Å", "neighbours_(and_how_many_O_each_metal_has)": "Ga at 1.84 Å (4 O), In at 2.12 Å (6 O), In at 2.15 Å (5 O)", "from_the_defect_Å": 3.04, "in_the_perfect_film": "Ga at 1.85 Å (4 O), In at 2.10 Å (6 O), In at 2.16 Å (6 O)", "moved_from_there_Å": 0.07, "in_the_perfect_film_in_r²SCAN": {"C_Q_MHz": 5.08, "η": 0.34}, "C_Q_MHz": {"r²SCAN": 4.89, "LAK": 4.51, "HSE06": 5.19}, "η": {"r²SCAN": 0.46, "LAK": 0.52, "HSE06": 0.41}}, {"nucleus": "¹¹⁵In of atom 26", "is": "the nearest metal to an H on metal", "neighbours": "O at 2.14, 2.15, 2.15, 2.32 and 2.55 Å; H at 1.74 Å; nearest metal Ga at 3.24 Å", "from_the_defect_Å": 1.74, "in_the_perfect_film": "O at 2.10, 2.12, 2.14, 2.17, 2.44 and 2.56 Å; nearest metal Ga at 3.14 Å", "moved_from_there_Å": 0.17, "in_the_perfect_film_in_r²SCAN": {"C_Q_MHz": 221, "η": 0.92}, "C_Q_MHz": {"r²SCAN": -388, "LAK": -385, "HSE06": -407}, "η": {"r²SCAN": 0.53, "LAK": 0.53, "HSE06": 0.53}}], "other_atoms_within_4_Å": {"columns": "the atom (and its neighbours), its distance from the defect in Å, C_Q in MHz in the perfect film in r²SCAN, the same here in r²SCAN, LAK and HSE06, and η here in r²SCAN", "rows": ["O 90 (InGa2, was In2Ga2) 2.53 -1.18 6.40 6.08 6.59 0.20", "O 146 (In2Ga, was In3Ga) 2.55 -4.19 -4.75 -4.53 -4.91 0.27", "In 14 (5 O, was 6 O) 2.69 199 -195 -193 -206 0.76", "O 161 (In3) 2.76 4.78 4.47 4.19 4.67 0.30", "O 92 (In3Ga) 2.77 -2.04 2.45 2.34 2.56 0.14", "O 167 (In3) 2.89 5.75 4.57 4.07 4.93 0.23", "In 38 (6 O) 2.93 133 127 127 133 0.51", "O 172 (In4) 2.93 -2.96 -3.55 -3.26 -3.79 0.46", "In 35 (5 O, was 6 O) 3.32 -316 314 311 330 0.47", "O 117 (InGa3) 3.35 2.39 3.09 2.92 3.20 0.73", "In 9 (5 O, was 4 O) 3.37 -165 155 154 -164 0.99", "Ga 55 (4 O) 3.39 -15.4 -16.1 -16.2 -16.9 0.19", "Ga 64 (4 O) 3.40 14.3 15.8 15.9 16.3 0.50", "Ga 52 (4 O) 3.67 24.8 15.6 15.6 15.9 0.37", "O 148 (In3) 3.82 4.68 5.09 4.73 5.36 0.42", "O 120 (Ga3) 3.92 5.41 5.56 5.22 5.75 0.11", "Ga 71 (4 O) 4.00 -26.8 25.8 26.0 26.8 0.69"]}, "run_times": ["r²SCAN ground state, with core levels and field gradients, in VASP, 2 runs (180 to 181 atoms): 745 to 914 s each on 16 vCPUs (AMD EPYC).", "LAK ground state, with core levels and field gradients, in VASP (181 atoms): 876 s on 16 vCPUs (Intel Xeon).", "HSE06 ground state, with core levels and field gradients, in VASP (181 atoms): 3,096 s on 16 vCPUs (Intel Xeon)."]}